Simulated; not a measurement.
{"formula": "CdZn2Se3", "space_group": "Cc", "property": "effective masses", "method": {"name": "r²SCAN+rVV10 without spin–orbit coupling or phonons, as the bare bands' conductivity masses, averaged over each edge's carriers at 300 K", "program": "The DFT code and BoltzTraP2 26.3.1", "known_error": "In our tests against HSE06 with spin–orbit coupling, r²SCAN's mean masses were 8% off for the electrons of 12 semiconductors and 13% off for the holes of nine, which were mostly too light."}, "notes": ["A carrier's mass is the harmonic mean over directions.", "The distance to the next band is the least at one k-point, among the states within 0.1 eV of the edge.", "The remaining notes are on the crystal's structure and ground state.", "The gap in r²SCAN+rVV10 is typically 20 to 30% too narrow, by our tests."], "values": {"electron_mass_mₑ": 0.12, "electron_masses_by_direction_mₑ": {"at 4° from the normal to the bc plane": 0.12, "along b": 0.12, "at 4° from c": 0.12}, "electron_density_of_states_mass_mₑ": 0.12, "effective_density_of_conduction_states_at_300_K_per_cm3": 1e+18, "conduction_bottom_at": "Γ", "distance_to_the_next_conduction_band_eV": 1.31, "hole_mass_mₑ": 0.71, "hole_masses_by_direction_mₑ": {"at 18° from the normal to the ab plane": 0.61, "at 18° from a": 0.71, "along b": 0.86}, "hole_density_of_states_mass_mₑ": 1.7, "effective_density_of_valence_states_at_300_K_per_cm3": 5.5e+19, "valence_top_at": "Γ", "distance_to_the_next_valence_band_eV": 0.0}, "structure": {"cell": {"a": 7.084, "b": 12.315, "c": 7.062, "beta": 109.13}, "sites": [["Cd", "4a", 0, 0.0867, 0], ["Zn", "4a", 0.0005, 0.417, 0.0023], ["Zn", "4a", 0.0014, 0.2545, 0.5033], ["Se", "4a", 0.1068, 0.4184, 0.3697], ["Se", "4a", 0.1348, 0.2615, 0.8716], ["Se", "4a", 0.1374, 0.0938, 0.393]], "relaxed_in": "r²SCAN+rVV10", "starting_structure": "a calculated one from the Alexandria database"}, "ground_state": {"method": "r²SCAN+rVV10", "program": "dft", "energy_above_hull_meV_per_atom": 7, "magnetic_order": "none"}, "run_times": {"this_property": ["r²SCAN+rVV10 single point with band energies, 6 runs (12 atoms, 36 k-points): from 18 s (bands at 64 k-points) to 90 s (bands at 282 k-points) on 16 vCPUs (AMD EPYC), summing to 4.4 min.", "BoltzTraP2, band interpolation and Boltzmann transport (12 atoms, 5 bands, 700 irreducible k-points): 25 s on 4 vCPUs (Intel Xeon).", "Together these used 72 vCPU-minutes."]}}